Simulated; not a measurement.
{"formula": "Bi2InRhO6", "space_group": "P2_1/c", "property": "band gap", "method": {"name": "HSE06, without phonons or spin–orbit coupling, but for the values that name the coupling", "program": "dft", "known_error": "In our tests on 13 compounds of Ru, Rh or Os without moments, to which it gave under 2.3 eV, HSE06's gap was always wider than the measured one, by 0.35 eV on average."}, "notes": ["The change that spin–orbit coupling makes to the gap is from HSE06 made self-consistent with it."], "values": {"band_gap_eV": 2.23, "gap_type": "direct", "valence_top_at": "Γ", "conduction_bottom_at": "Γ", "least_direct_gap_eV": 2.23, "band_gap_with_spin_orbit_eV": 2.13, "least_direct_gap_with_spin_orbit_eV": 2.13}, "structure": {"cell": {"a": 5.552, "b": 5.931, "c": 9.597, "beta": 123.67}, "sites": [["Bi", "4e", 0.2384, 0.062, 0.7284], ["In", "2a", 0, 0, 0], ["Rh", "2d", 0.5, 0, 0.5], ["O", "4e", 0.1496, 0.0494, 0.2599], ["O", "4e", 0.2007, 0.6708, 0.024], ["O", "4e", 0.3653, 0.2222, 0.0715]], "relaxed_in": "r²SCAN", "starting_structure": "a calculated one from the Alexandria database"}, "ground_state": {"method": "r²SCAN", "program": "dft", "energy_above_hull_meV_per_atom": 45, "band_gap_eV": 1.24, "band_gap_with_spin_orbit_eV": 1.15, "magnetic_order": "none"}, "run_times": {"this_property": ["HSE06 single point with band energies, 2 runs (20 atoms): 17 s (18 k-points, bands at 2 k-points) and 36 s (60 k-points, bands at 9 k-points) on 16 vCPUs (AMD EPYC).", "HSE06+SOC single point with band energies (20 atoms, 18 k-points, bands at 2 k-points): 75 s on 32 vCPUs (AMD EPYC).", "Together these used 54 vCPU-minutes."]}}